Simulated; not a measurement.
{"formula": "Sr2RhZn5", "space_group": "I4mm", "property": "plasma frequency and Fermi velocity", "method": {"name": "r²SCAN", "program": "The DFT code and BoltzTraP2 26.3.1", "known_error": "In our tests on 28 metals, its plasma frequencies missed the measured ones by 13% in the median and were mostly too high, most of all in the magnets Fe and FeSn, at 1.7 and 2.6 times the measured."}, "notes": ["BoltzTraP2 interpolated the bands from 301 irreducible k-points. The sums over the Fermi surface are at 300 K, without spin–orbit coupling. The plasma frequency is Drude's, unscreened. All electrons are taken to have one mean free path λ, which isn't calculated. Correlations that make electrons heavier are left out."], "structure": {"cell": {"a": 5.895, "c": 10.737}, "sites": [["Sr", "4b", 0, 0.5, 0], ["Rh", "2a", 0, 0, 0.129], ["Zn", "2a", 0, 0, 0.8873], ["Zn", "8c", 0.2458, 0.2458, 0.746]], "relaxed_in": "r²SCAN", "starting_structure": "a calculated one from the Alexandria database"}, "values": {"plasma_frequency_eV": 3.43, "rms_fermi_velocity_1e5_m_per_s": 4.38, "resistivity_times_mean_free_path_1e-16_ohm_m2": 19.3, "lowest_plasma_frequency_eV": 2.3, "highest_plasma_frequency_eV": 3.88, "resistivity_times_mean_free_path_along_best_axis_1e-16_ohm_m2": 15.2, "resistivity_times_mean_free_path_along_worst_axis_1e-16_ohm_m2": 41.2}, "ground_state": {"method": "r²SCAN", "program": "dft", "energy_above_hull_meV_per_atom": 99, "magnetic_order": "none"}, "notes_on_the_results": {"notes": ["The plasma frequency is 3.88 eV in the ab plane and 2.30 along c, with a root mean square of 3.43. On their own k-mesh, these sums have 0.55 states per eV and atom at the Fermi level.", "The resistivity times λ is 15.2 × 10⁻¹⁶ Ω m² in the ab plane and 41.2 along c, with a harmonic mean of 19.3."]}, "run_times": {"this_property": ["r²SCAN single point with band energies, 2 runs (8 atoms, 245 k-points): 25 s (bands at 50 k-points) and 35 s (bands at 114 k-points) on 4 vCPUs.", "r²SCAN single point with band energies, 3 runs (8 atoms, 245 k-points): from 21 s (bands at 301 k-points) to 30 s (bands at 320 k-points) on 16 vCPUs, summing to 73 s.", "BoltzTraP2, band interpolation and Boltzmann transport, 3 runs (8 atoms, 4 bands): from 3 s (50 irreducible k-points) to 5 s (301 irreducible k-points) on 4 vCPUs (AMD EPYC), summing to 12 s.", "Together these used 24 vCPU-minutes."]}}